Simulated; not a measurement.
{"formula": "Mg2RhIn", "space_group": "P4/mmm", "property": "Bader charges", "method": {"name": "r²SCAN, with Bader's analysis of the density", "program": "our DFT code", "known_error": "In our tests on over 100 crystals, our DFT code's and VASP's mean charges of an element differed by 0.01 e in the median, and by about 0.3 e at most, in perchlorates, where our DFT code's match a calculation with all the electrons."}, "notes": ["A Bader charge is not an oxidation state: in a salt it's usually smaller, and in an alloy it also counts how the atoms share the space.", "Our own script averages the atoms' charges, and gives any maximum of the density on a bond between two like atoms of a non-metal or metalloid to those atoms.", "Electrons between the atoms, as in an electride, count as an atom's unless the density has a maximum there."], "structure": {"cell": {"a": 3.2, "c": 7.16}, "sites": [["Mg", "2g", 0, 0, 0.1998], ["Rh", "1c", 0.5, 0.5, 0], ["In", "1d", 0.5, 0.5, 0.5]], "relaxed_in": "r²SCAN", "starting_structure": "a calculated one from the Alexandria database"}, "values": {"mean_charges_e": {"Mg": 1.56, "Rh": -2.25, "In": -0.86}, "mean_basin_volumes_Å3": {"Mg": 6.0, "Rh": 30.1, "In": 31.2}}, "ground_state": {"method": "r²SCAN", "program": "our DFT code", "energy_above_hull_meV_per_atom": 49, "magnetic_order": "none"}, "notes_on_the_results": {"notes": ["The remaining notes are on the crystal's structure and ground state.", "Another structure of this formula, one from Alexandria in space group P6_3/mmc, lies 23 meV per atom below the crystal."]}, "run_times": {"this_property": ["Our DFT code, r²SCAN single point with Bader charges (4 atoms, 2,890 k-points): 9 s on 4 vCPUs (AMD EPYC)."]}}